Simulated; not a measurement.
{"formula": "Cs2NaGdF6", "space_group": "Fm-3m", "property": "relaxed structure and formation energy", "method": {"name": "r²SCAN", "program": "dft", "known_error": "On oxides and halides in our tests, it missed measured formation enthalpies by 0.07 eV per atom and volumes by 1% on average. Its competing phases and elements may have used any of our builds. Put on one zero, their energies agreed within 0.13 meV per atom in nine of ten, but about one magnetic run in fifty ended in another state."}, "notes": ["A learned potential took the relaxation's first steps, and DFT finished it. No distortion of lower symmetry was looked for, except any that an order of spins or orbitals brings, so the crystal may be unstable against one.", "The hull is built from a list of measured and predicted phases of these elements, in the same method. Most of those were relaxed by a learned potential and then loosely by DFT, which in a few left the potential's cell as it was.", "The formation energy is relative to bcc Cs, bcc Na, ferromagnetic hcp Gd and F₂ molecules.", "Our list of phases has no other structure of this formula, so none was compared.", "The gap of a halide in r²SCAN is typically 25 to 35% too narrow, by our tests.", "r²SCAN can choose the wrong magnetic order, or give one to a crystal that really has none."], "caution": "Some of these results are doubtful; see the notes after them.", "structure": {"cell": {"a": 9.088}, "sites": [["Cs", "8c", 0.25, 0.25, 0.25], ["Na", "4a", 0, 0, 0], ["Gd", "4b", 0.5, 0.5, 0.5], ["F", "24e", 0.2559, 0, 0]], "relaxed_in": "r²SCAN", "before_relaxation": {"source": "a calculated one from the Open Quantum Materials Database", "space_group": "Fm-3m", "cell": {"a": 8.889}, "sites": [["Cs", "8c", 0.25, 0.25, 0.25], ["Na", "4a", 0, 0, 0], ["Gd", "4b", 0.5, 0.5, 0.5], ["F", "24e", 0.2532, 0, 0]]}}, "values": {"formation_energy_eV_per_atom": -3.55, "energy_above_hull_meV_per_atom": 0, "cohesive_energy_eV_per_atom": 4.72, "band_gap_eV": 6.27, "gap_is_direct": false, "least_direct_gap_eV": 7.05, "density_g_per_cm3": 4.96, "volume_Å3_per_atom": 18.76, "magnetic_order": "ferromagnetic", "kind_of_order_is_decided_in_this_method": false, "net_moment_μB_per_formula_unit": 7.0, "dimensions_of_bonding": 3, "is_polar": false, "nearest_neighbours_Å": {"Gd–F": 2.22, "Na–F": 2.33, "Cs–F": 3.21}, "neighbours": {"Cs": "12 F at 3.21 Å [CsF₁₂ cuboctahedron]", "Na": "6 F at 2.33 Å [NaF₆ octahedron]", "Gd": "6 F at 2.22 Å [GdF₆ octahedron]", "F": "1 Gd at 2.22 Å, 1 Na at 2.33 Å and 4 Cs at 3.21 Å"}, "shortest_distances_of_other_pairs_Å": {"Cs–Na": 3.94, "Cs–Gd": 3.94}, "lowest_mixture_of_other_formulas": [{"formula": "Cs2GdF5", "space_group": "Pnma", "share_of_atoms": 0.8, "formation_energy_eV_per_atom": -3.685, "structure_is_by_analogy": true}, {"formula": "NaF", "space_group": "Fm-3m", "share_of_atoms": 0.2, "formation_energy_eV_per_atom": -2.951, "structure_is_from": "the Materials Project"}], "energy_above_that_mixture_meV_per_atom": -12}, "notes_on_the_results": {"notes": ["The lowest orders that were compared lie within 1 meV per magnetic atom of each other, so in this method the crystal would order only below about 10 K, if at all, unless other pairs of spins couple more strongly.", "Through its 6 F, Na shares corners with 6 Gd. Through its 6 F, Gd shares corners with 6 Na. That count leaves out Cs.", "The relaxed crystal is itself among the listed phases, one built by analogy with a form of Cs₂NaSmF₆.", "The magnetic order is undecided, since the lowest states are too close to rank with confidence.", "The band gap runs from the top of the valence bands at Γ in the majority spin to the bottom of the conduction bands at L in the other. The least direct gap within one spin lies at Γ."]}, "run_times": {"relaxation_and_ground_state": ["The learned potential PET-OMat, first guess at the structure, which DFT may not use (10 atoms): 17 s on 4 vCPUs (AMD EPYC).", "r²SCAN single point, 5 runs (spin-polarised): from 10 s (10 atoms, 4×4×4 k-mesh) to 28 s (20 atoms, 32 k-points, light settings) on 4 vCPUs (Intel Xeon), summing to 97 s.", "r²SCAN single point (20 atoms, 108 k-points, spin-polarised): 17 s on 16 vCPUs (Intel Xeon).", "r²SCAN relaxation (10 atoms, 4×4×4 k-mesh, spin-polarised, 5 steps): 26 s on 4 vCPUs (Intel Xeon).", "r²SCAN single point with band energies, 2 runs (10 atoms, 6×6×6 k-mesh, spin-polarised): 24 s (bands at 19 k-points) and 26 s (bands at 32 k-points) on 4 vCPUs (Intel Xeon).", "Together these used 17 vCPU-minutes."]}}